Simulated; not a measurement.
{"formula": "MgZrIn2", "space_group": "Cmmm", "property": "electric field gradients and quadrupole couplings", "method": {"name": "r²SCAN", "program": "dft", "known_error": "In our tests on 74 crystals, 83 quadrupole couplings of various elements lay typically 10% from the measured ones, and within 25% four times in five, though small ones can be far off."}, "notes": ["The gradients are for atoms at rest. Vzz is the tensor's principal value of largest size. A coupling is the size of eQVzz/h, for the isotope's tabulated quadrupole moment Q (Stone, IAEA, INDC(NDS)-0833, 2021).", "Spin–orbit coupling is left out, which can move the gradients at and beside In. In our tests it moved some heavy elements' by next to nothing, and Bi's in Bi₂Se₃ by over half."], "caution": "Some of these results are doubtful; see the notes after them.", "structure": {"cell": {"a": 6.312, "b": 8.858, "c": 3.145}, "sites": [["Mg", "2a", 0, 0, 0], ["Zr", "2b", 0.5, 0, 0], ["In", "4f", 0.25, 0.25, 0.5]], "relaxed_in": "r²SCAN", "starting_structure": "a calculated one from the Alexandria database"}, "values": {"sites": {"Mg": {"Vzz_1e21_V_per_m2": -1.3, "asymmetry": 0.08, "isotope": "25Mg", "quadrupole_coupling_size_MHz": 6.25, "highest_NQR_line_MHz": 1.87}, "Zr": {"Vzz_1e21_V_per_m2": -6.78, "asymmetry": 0.18, "isotope": "91Zr", "quadrupole_coupling_size_MHz": 28.9, "highest_NQR_line_MHz": 8.6}, "In": {"Vzz_1e21_V_per_m2": -15.6, "asymmetry": 0.44, "Vzz_axis": "at 31° to its shortest bond (to Zr)", "isotope": "115In", "quadrupole_coupling_size_MHz": 290, "highest_NQR_line_MHz": 47.6}}}, "ground_state": {"method": "r²SCAN", "program": "dft", "energy_above_hull_meV_per_atom": 71, "magnetic_order": "none"}, "notes_on_the_results": {"notes": ["By Löwdin's projections, In's p orbital along the axis of Vzz holds 0.99 electrons, and the two across it 0.80 each on average. These counts move charge from anions to cations, so they compare only between sites with like neighbours, and to about 0.03 electron. In our tests an imbalance of under 0.2 electron followed the gradient poorly.", "At Mg and Zr, a coarser mesh of k-points may change the gradient by up to a quarter, or by 0.04 × 10²¹ V/m² where it is small.", "The remaining notes are on the crystal's structure and ground state.", "The crystal lies 71 meV per atom above another structure of this formula, one from Alexandria in space group P4/mmm."]}, "run_times": {"this_property": ["r²SCAN single point with electric field gradients, 2 runs (4 atoms): 8 s (4,394 k-points) and 31 s (11,664 k-points) on 16 vCPUs (Intel Xeon).", "r²SCAN single point (4 atoms, 2,448 k-points): 20 s on 4 vCPUs (Intel Xeon).", "Together these used 12 vCPU-minutes."]}}